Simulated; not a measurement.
{"formula": "Ni3TeO6", "space_group": "P2_1/c", "property": "electric field gradients and quadrupole couplings", "method": {"name": "r²SCAN+U (U = 2.4 eV on Ni)", "program": "our DFT code", "known_error": "In our tests on 74 crystals, none a known magnet or with a U, 83 quadrupole couplings lay typically 10% from the measured ones, but small ones can be far off, and in four salts with nearly degenerate d orbitals Fe's Mössbauer splittings were mostly 1.6 to 3 times too large."}, "notes": ["The gradients are for atoms at rest. Vzz is the tensor's principal value of largest size. A coupling is the size of eQVzz/h, for the isotope's tabulated quadrupole moment Q (Stone, IAEA, INDC(NDS)-0833, 2021). A site's number counts its element's sites in the structure's order.", "Spin–orbit coupling is left out, which can move the gradients at and beside Te. In our tests it moved some heavy elements' by next to nothing, and Bi's in Bi₂Se₃ by over half.", "The gradients are those of the magnetic state, whose order, uneven filling of the orbitals or slight distortion can give a site a gradient or an asymmetry that the structure's symmetry forbids. Where it makes a site's atoms differ, the largest is given. An NQR line leaves out the hyperfine field of that order, which would split it.", "The remaining notes are on the crystal's structure and ground state.", "In our tests on oxides of divalent Mn or Ni, the gap in r²SCAN with a U was mostly too narrow, by up to 1.8 eV.", "r²SCAN+U can choose the wrong magnetic order, or give one to a crystal that really has none."], "caution": "Some of these results are doubtful; see the notes after them.", "structure": {"cell": {"a": 5.152, "b": 5.235, "c": 9.172, "beta": 123.27}, "sites": [["Ni", "2a", 0, 0, 0], ["Ni", "4e", 0.2041, 0.0472, 0.7068], ["Te", "2d", 0.5, 0, 0.5], ["O", "4e", 0.1437, 0.1783, 0.4648], ["O", "4e", 0.2203, 0.7082, 0.3969], ["O", "4e", 0.4068, 0.0984, 0.2734]], "relaxed_in": "r²SCAN+U (U = 2.4 eV on Ni)", "starting_structure": "a calculated one from the Open Quantum Materials Database"}, "values": {"sites": {"Ni1": {"Vzz_1e21_V_per_m2": -9.02, "asymmetry": 0.89, "isotope": "61Ni", "quadrupole_coupling_size_MHz": 35.3, "highest_NQR_line_MHz": 19.9}, "Ni2": {"Vzz_1e21_V_per_m2": -4.41, "asymmetry": 0.54, "isotope": "61Ni", "quadrupole_coupling_size_MHz": 17.3, "highest_NQR_line_MHz": 9.04}, "Te": {"Vzz_1e21_V_per_m2": 4.73, "asymmetry": 0.63}, "O1": {"Vzz_1e21_V_per_m2": 10.1, "asymmetry": 0.29, "Vzz_axis": "towards a neighbouring Te", "isotope": "17O", "quadrupole_coupling_size_MHz": 6.28, "highest_NQR_line_MHz": 1.85}, "O2": {"Vzz_1e21_V_per_m2": 10.5, "asymmetry": 0.35, "Vzz_axis": "towards a neighbouring Te", "isotope": "17O", "quadrupole_coupling_size_MHz": 6.49, "highest_NQR_line_MHz": 1.9}, "O3": {"Vzz_1e21_V_per_m2": 9.21, "asymmetry": 0.52, "Vzz_axis": "towards a neighbouring Te", "isotope": "17O", "quadrupole_coupling_size_MHz": 5.7, "highest_NQR_line_MHz": 1.63}}}, "ground_state": {"method": "r²SCAN+U", "program": "our DFT code", "energy_above_hull_meV_per_atom": 66, "magnetic_order": "antiferromagnetic"}, "notes_on_the_results": {"notes": ["By Löwdin's projections, O1's p orbital along the axis of Vzz holds 1.55 electrons, and the two across it 1.82 each on average; O2's p orbital along the axis of Vzz holds 1.53 electrons, and the two across it 1.82 each on average; O3's p orbital along the axis of Vzz holds 1.54 electrons, and the two across it 1.81 each on average. These counts move charge from anions to cations, so they compare only between sites with like neighbours, and to about 0.03 electron. In our tests such counts followed large changes of a gradient, but not always those of about 10%.", "The gradient at Ni1 and Ni2 is less sure than the known error says. In our repeats of gradients over 0.3 × 10²¹ V/m² that passed our other checks, our DFT code's and VASP's sizes differed by over a quarter at 17 of 48 sites of Ni and 12 of 44 of Ir, against 4% of all others.", "Where the asymmetry is near 1, Vzz's sign and axis say little.", "The remaining notes are on the crystal's structure and ground state.", "The crystal lies 66 meV per atom above another structure of this formula, a measured one (COD 2211031) in space group R3."]}, "run_times": {"this_property": ["Our DFT code, r²SCAN+U single point with electric field gradients (40 atoms, 96 k-points, spin-polarised): 55 s on 16 vCPUs (AMD EPYC).", "Our DFT code, r²SCAN+U single point (40 atoms, 96 k-points, spin-polarised): 2.0 min on 16 vCPUs (Intel Xeon).", "Together these used 46 vCPU-minutes."]}}